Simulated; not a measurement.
{"formula": "V2MoSe6", "space_group": "C2/m", "property": "band gap", "method": {"name": "HSE06, without phonons or spin–orbit coupling", "program": "dft", "known_error": "In our tests on 44 magnetic insulators of 3d metals, HSE06 missed the measured gap, mostly an edge of absorption, by 0.7 eV on average, and was usually too wide."}, "notes": ["HSE06's band edges were sought on its k-mesh, at points where the ground state's bands lie at or near their edges, and where its own levels pointed to a narrower gap. So a place that symmetry doesn't fix is usually taken from those bands, and is only rough.", "HSE06 can open a false gap in a magnetic chalcogenide, pnictide or intermetallic compound of V, Cr, Fe, Co or Ni that is really a metal, or make a real gap far too wide: in one of our tests three times the measured one.", "Coordinates of k are in the reciprocal axes of the conventional cell.", "The remaining notes are on the crystal's structure and ground state.", "r²SCAN+rVV10 can give a metal moments that are too large, or that the real one lacks, and can choose the wrong order."], "caution": "The crystal's structure or ground state is in some doubt; see the notes after the results.", "structure": {"cell": {"a": 16.064, "b": 3.321, "c": 7.506, "beta": 112.16}, "sites": [["V", "4i", 0.3472, 0, 0.6965], ["Mo", "2a", 0, 0, 0], ["Se", "4i", 0.1695, 0, 0.0803], ["Se", "4i", 0.1728, 0, 0.5663], ["Se", "4i", 0.4964, 0, 0.2551]], "relaxed_in": "r²SCAN+rVV10", "starting_structure": "a calculated one from the Alexandria database"}, "values": {"band_gap_eV": 0.09, "gap_type": "indirect", "valence_top_at": "near k = (0, 0.2, 0)", "conduction_bottom_at": "near k = (0.51, 0.15, 0.07)", "least_direct_gap_eV": 0.23, "least_direct_gap_at": "near k = (0.03, 0.19, −0.03)", "sizes_of_the_largest_moments_within_atomic_spheres_μB": {"V": 1.19}}, "ground_state": {"method": "r²SCAN+rVV10", "program": "dft", "energy_above_hull_meV_per_atom": 85, "band_gap_eV": 0.0, "magnetic_order": "antiferromagnetic"}, "notes_on_the_results": {"notes": ["At their nearest, the two edges' k-points lie 0.26 Å⁻¹ apart.", "The remaining notes are on the crystal's structure and ground state.", "The ground state's bands, in r²SCAN+rVV10, touch or overlap only slightly, and that functional can close a real gap."]}, "run_times": {"this_property": ["HSE06 single point with band energies, 3 runs (9 atoms, 80 k-points, spin-polarised): from 1.7 min (bands at 9 k-points) to 1.9 min (bands at 11 k-points) on 16 vCPUs (AMD EPYC), summing to 5.3 min.", "PBEsol+U single point, 7 runs (9 atoms, 15 k-points, spin-polarised): 6 to 42 s each on 4 vCPUs (AMD EPYC), summing to 2.0 min.", "PBEsol+U search for the lowest filling of the orbitals (9 atoms, 15 k-points, spin-polarised, light settings): 2.0 min on 4 vCPUs (AMD EPYC).", "PBEsol+U single point (9 atoms, 15 k-points, spin-polarised): 23 s on 4 vCPUs (AMD EPYC).", "HSE06 single point (9 atoms, 80 k-points, spin-polarised): 1.9 min on 16 vCPUs (AMD EPYC).", "Together these used 2.2 vCPU-hours."]}}